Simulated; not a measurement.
{"formula": "CoIr", "space_group": "C2/m", "property": "optical response and colour of a metal", "method": {"name": "r²SCAN", "program": "dft", "known_error": "In our tests on 21 metals, its reflectance near 633 nm missed the measured one by 4 percentage points in the median, but by 19 to 28 in copper, TiN and AuAl₂, and in an earlier test by 38 in VN."}, "notes": ["The spectrum is that of independent particles, without local fields or spin–orbit coupling. The free electrons' damping isn't calculated, but taken as 0.1 eV. The transitions between bands are smeared by 0.1 eV, and their lifetimes, which would smooth peaks and dips, are left out.", "A reflectance is a flat surface's at normal incidence, and the colour is that of its mirror reflection in daylight. They and ε are means over polarisations. The film is free-standing and has that mean ε, and the sunlight is AM1.5G. The sphere is far smaller than the wavelength, and a value for a range is a mean over photon energy.", "These are the figures of the magnetic order that is given, and can change much with that order. The plasma energy and colour can be far off if the moments are false.", "The lowest plasmon is taken as the first energy at which ε₁ rises through zero with an ε₂ under 2, or under 5 if that zero is sharp.", "The remaining notes are on the crystal's structure and ground state.", "r²SCAN puts the magnetic metals Cr, Fe and Co too low in energy beside many of their compounds, so one that has been made can seem unstable, most of all where that element is among its competing phases.", "r²SCAN can give a metal moments that are too large, or that the real one lacks, and can choose the wrong order."], "values": {"unscreened_plasma_energy_of_free_electrons_eV": 5.43, "least_unscreened_plasma_energy_over_polarisations_eV": 4.66, "polarisation_of_plasmon_and_onset": "in the direction in which the crystal conducts best", "lowest_plasmon_eV": null, "interband_onset_eV": null, "reflectance_percent": {"450 nm": 64, "550 nm": 65, "633 nm": 67, "650 nm": 68}, "permittivity_at_633_nm": {"ε1": -7.9, "ε2": 39}, "interband_ε2": {"0.5 eV": 56, "0.75 eV": 44, "1 eV": 41, "1.25 eV": 49, "1.5 eV": 50, "2 eV": 37, "3 eV": 24, "5 eV": 8.2}, "plasmonic_quality_−ε1/ε2_at_633_nm": 0.2, "colour_CIELAB": {"L*": 85, "a*": 1, "b*": 1, "C*": 1}, "sunlight_absorbed_by_an_opaque_piece_percent": 33, "daylight_through_a_10_nm_film_percent": 11, "width_of_hyperbolic_range_eV": 0.0, "absorption_of_a_small_sphere_in_water_um2_per_um3": {"400 to 700 nm": 8.5, "700 to 1350 nm": 2.8}, "mean_interband_ε2_from_800_to_2500_nm": 47}, "structure": {"cell": {"a": 9.545, "b": 2.675, "c": 4.535, "beta": 117.83}, "sites": [["Co", "4i", 0.1287, 0, 0.2965], ["Ir", "4i", 0.3765, 0, 0.2068]], "relaxed_in": "r²SCAN", "starting_structure": "a calculated one from the Alexandria database"}, "ground_state": {"method": "r²SCAN", "program": "dft", "energy_above_hull_meV_per_atom": 11, "magnetic_order": "ferromagnetic"}, "notes_on_the_results": {"notes": ["The free electrons' plasma energy is 5.43 eV (5.8 along b, 5.8 at 38° from a and 4.7 at 10° from c). The plasmon is given for light polarised in the direction in which the crystal conducts best. That polarisation's ε₁ first rises through zero at 0.96 eV, but with an ε₂ of 42 that is too damped to count as a plasmon. That polarisation has no plasmon up to 24 eV.", "Up to 8 eV, the mean ε₂ of the transitions between bands has a local peak of 50 at 1.4 eV. For light polarised in the direction in which the crystal conducts best, the ε₂ of the transitions between bands is already over 1 at 0.3 eV, the lowest energy that is looked at, so no onset is given.", "The absorption of a small sphere of it in water has no strong, clear peak between 0.5 and 5 eV, but rises to 60 μm² per μm³ by 5 eV. The sphere's plasmon needs ε₁ near −3.5 and a small ε₂.", "From 0.81 eV to 1.07 eV, ε₁ is negative for one polarisation and positive for another, and that is the widest of several such stretches. But to count as hyperbolic it has to be larger in size than ε₂ in both, and no such range is 0.05 eV wide. Within that stretch it comes nearest at 0.90 eV, where ε is −11 + 53i nearly perpendicular to the bc plane and 8.0 + 40i at 7° from c."]}, "run_times": {"this_property": ["r²SCAN single point with independent-particle optics (4 atoms, 5,120 k-points, 37 empty bands, spin-polarised): 9.9 min on 16 vCPUs (AMD EPYC)."]}}